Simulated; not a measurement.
{"reaction": "Zr(OMe)4 + NH3 → Zr(NH2)(OMe)3 + MeOH", "what": "Exchange of OMe in tetramethoxozirconium with NH3, in the gas", "ligands": {"OMe": "methoxo", "NH2": "amido"}, "about": "Each species is calculated as one uncharged molecule in vacuum, in its lowest form found, whatever its form in a real solid, liquid or vapour. Molecules are chosen to fill series, and some have never been made.", "series": ["Exchange of OMe in M(OMe)4 with NH3, in the gas", "Exchange of X in ZrX4 with NH3, in the gas", "Exchange of OMe in Zr(OMe)4 with a co-reactant, in the gas"], "method": {"program": "The DFT code, in Gaussian basis sets, with all electrons and scalar relativity (X2C).", "structures": "Shapes, conformers and spins were searched with the learned potential OrbMol-v2. The lowest few of each spin were then relaxed in PBE0-D3(BJ), which also gave the harmonic vibrations. That used x2c-TZVPPall on C and H, and the energies' basis on other atoms.", "energies": "Single points on those structures, each with a search for lower electronic states, in x2c-TZVPPall (quadruple zeta from K on) with added diffuse functions, and with no counterpoise correction. Open shells are unrestricted, and so is a singlet where that lowers it. Each species has the spin that is lowest in ωB97M-V, which is the main method. ωB97M(2) is a double hybrid.", "CCSD(T)": "On restricted Hartree–Fock orbitals, in x2c-TZVPPall, plus MP2's change on going to x2c-QZVPPall with added diffuse functions. Hf to Hg instead have cc-pwCVTZ-PP and cc-pwCVQZ-PP, with core potentials. The valence is correlated, with any shells just under it, and the rest is frozen. It isn't extrapolated to a complete basis.", "thermal_terms": "An ideal gas at 1 bar, of rigid rotors with PBE0-D3(BJ)'s unscaled harmonic vibrations. The entropy of modes under about 100 cm⁻¹ is damped by Grimme's formula. Only one conformer counts, so entropies and free energies of floppy molecules are rough. All the methods share these terms, and the spin–orbit shift.", "charges_and_bond_orders": "Intrinsic charges and spin populations come from the DFT code's own form of intrinsic atomic orbitals, and bond orders are Wiberg–Mayer indices in similar orbitals.", "spin_orbit_coupling": "Its shift is that of self-consistent two-component PBE0, in a triple-zeta basis with spin–orbit core potentials on heavy atoms. A light degenerate radical has its first-order lowering instead, and a free F, Cl or Br atom has its hydride's shift plus that lowering (an atom's from the DFT code's built-in PBE atom)."}, "check_against_measurements": "This reaction counts as unchecked, as the check had too few cases like it. On 30 measured exchange enthalpies (nearly all the mean, per ligand, of replacing all of a centre's halides, methyls or hydrides with HF or water), ωB97M-V is off by a mean of 5 kJ/mol (11%), and passes the marks that were set beforehand.", "check_of_the_search": "Of 139 random reactions that were searched again, with 2.5 times the effort and other random starts, 0 of 263 species and 2 of 32 saddles came out over 4 kJ/mol lower. The largest fall in a barrier was 41 kJ/mol (13%). The reaction enthalpies moved by a mean of 0.1 kJ/mol (0.04%). That leaves out 1 whose repeat hadn't ended.", "products_less_reactants": {"enthalpy_at_298_K_kJ_per_mol": {"ωB97M-V": 76.8, "PBE0-D3(BJ)": 75.8, "r²SCAN-D4": 78.6, "ωB97M(2)": 78.9, "CCSD(T)": 78.1}, "agreement": "The 5 values agree on its sign. They span 3 kJ/mol, or 4% of ωB97M-V's.", "its_parts_kJ_per_mol": {"ωB97M-V electronic energy": 79.3, "spin–orbit shift": 0.0, "PBE0-D3(BJ) zero-point energy": 0.0, "heating to 298 K": -2.5}, "PBE0-D3(BJ)_entropy_at_298_K_J_per_mol_K": 34, "ωB97M-V_Gibbs_energy_at_1_bar_kJ_per_mol": {"298 K": 67, "500 K": 57, "700 K": 47}, "D3(BJ)_dispersion's_part_of_PBE0's_value_kJ_per_mol": 0.5}, "barrier": {"path": "One step, in the reactant's spin, in which one molecule of the co-reactant binds to the centre, and passes a hydrogen to the leaving ligand's donor atom. No other mechanism was searched, and one may be faster. Any complex of the two reactants isn't calculated here. Where a Lewis acid meets a base such as NH3 or H2O, the barrier from their complex can be higher by 100 kJ/mol or more.", "search": "It's the lowest found in 40 tries with the learned potential OrbMol-v2, refined in PBE0-D3(BJ). Only the potential's own saddle, which lies close by, was followed downhill to both sides.", "check_against_measurements": "This kind of step is unchecked, as the check had no such case. A check on 9 measured activation energies (of β-hydride elimination from alkyls of B, Al and Ga, and of the decay of SiH4, Si2H6 and GeH4) missed its marks, as only 5 gave a saddle in PBE0. With ωB97M-V added for such saddles, 9 of the same cases give one, and ωB97M-V is off by a mean of 10 kJ/mol (6.3%), and most on Si2H6, whose saddle lies under its products. Its changes between like molecules are 83% off, and too few are clear for a verdict.", "notes": ["In enthalpy the saddle lies below the separate products, so parting those takes more than this barrier."], "from_the_separate_reactants_to_the_saddle_without_tunnelling": {"enthalpy_at_298_K_kJ_per_mol": {"ωB97M-V": 40.4, "PBE0-D3(BJ)": 34.5, "r²SCAN-D4": 30.3, "ωB97M(2)": 42.2, "CCSD(T)": 39.7}, "agreement": "The 5 values agree on its sign. They span 12 kJ/mol, or 30% of ωB97M-V's.", "its_parts_kJ_per_mol": {"ωB97M-V electronic energy": 48.4, "spin–orbit shift": 0.0, "PBE0-D3(BJ) zero-point energy": -2.6, "heating to 298 K": -5.4}, "PBE0-D3(BJ)_entropy_at_298_K_J_per_mol_K": -139, "ωB97M-V_Gibbs_energy_at_1_bar_kJ_per_mol": {"298 K": 82, "500 K": 109, "700 K": 136}, "D3(BJ)_dispersion's_part_of_PBE0's_value_kJ_per_mol": -12.5}, "saddle_in_PBE0-D3(BJ)": {"imaginary_wavenumber_cm⁻¹": 644, "breaking": [{"bond": "N–H", "length_Å": 1.387, "order": 0.37}, {"bond": "Zr–O", "length_Å": 2.258, "order": 0.35}], "forming": [{"bond": "O–H", "length_Å": 1.124, "order": 0.47}, {"bond": "Zr–N", "length_Å": 2.256, "order": 0.53}], "moving_hydrogen's_intrinsic_charge_e": 0.35, "centre's_intrinsic_charge_e": 1.62, "atoms_Å": "Zr 0.000 0.000 0.000; C -0.875 0.065 3.089; O -0.274 -0.318 1.898; H -1.678 -0.629 3.362; H -0.144 0.070 3.905; H -1.308 1.071 3.014; C -2.232 -1.535 -1.846; O -1.143 -0.977 -1.194; H -1.900 -2.104 -2.721; H -2.778 -2.217 -1.186; H -2.926 -0.759 -2.187; C 2.226 -2.207 1.200; O 1.637 -1.552 0.107; H 2.790 -3.081 0.860; H 1.450 -2.535 1.895; H 2.907 -1.544 1.744; C -0.881 3.159 -0.237; O -0.684 1.800 -0.081; H -0.011 3.631 -0.709; H -1.756 3.355 -0.868; H -1.047 3.646 0.730; N 1.994 0.588 -0.875; H 2.181 -0.684 -0.355; H 2.495 1.367 -0.468; H 2.091 0.672 -1.879"}}, "rates": {"method": "Transition-state theory for this one path, with no tunnelling or recrossing, for a free precursor molecule in 100 Pa of the co-reactant. It's capped where the step or its reverse would outrun the collisions of hard spheres 5 Å across. Where the two bind by over about 90 kJ/mol, most of the precursor can be held as their complex, and reacts more slowly than this. It's the forward rate alone, in the high-pressure limit, so a small molecule at a reactor's pressure can be far slower, and a surface far faster. The rates aren't checked against measurements, and an error of 10 kJ/mol changes one 8-fold at 300 °C. The methods share their entropies, whose error can be tenfold too, and isn't in the spread.", "200 °C": {"log10_of_the_rate_per_s": {"ωB97M-V": -1.7, "PBE0-D3(BJ)": -1.0, "r²SCAN-D4": -0.5, "ωB97M(2)": -1.9, "CCSD(T)": -1.6}, "spread_across_methods_in_powers_of_ten": 1.3, "in_ωB97M-V": {"set_by": "the saddle", "ΔH_kJ_per_mol": 41, "log10_of_the_prefactor_of_exp(−ΔH/RT)_per_s": 2.9}}, "300 °C": {"log10_of_the_rate_per_s": {"ωB97M-V": -0.8, "PBE0-D3(BJ)": -0.2, "r²SCAN-D4": 0.2, "ωB97M(2)": -0.9, "CCSD(T)": -0.7}, "spread_across_methods_in_powers_of_ten": 1.1, "in_ωB97M-V": {"set_by": "the saddle", "ΔH_kJ_per_mol": 42, "log10_of_the_prefactor_of_exp(−ΔH/RT)_per_s": 3.1}}, "400 °C": {"log10_of_the_rate_per_s": {"ωB97M-V": -0.1, "PBE0-D3(BJ)": 0.4, "r²SCAN-D4": 0.7, "ωB97M(2)": -0.2, "CCSD(T)": 0.0}, "spread_across_methods_in_powers_of_ten": 0.9, "in_ωB97M-V": {"set_by": "the saddle", "ΔH_kJ_per_mol": 43, "log10_of_the_prefactor_of_exp(−ΔH/RT)_per_s": 3.2}}}, "species": [{"species": "Zr(OMe)4", "name": "tetramethoxozirconium", "formula": "C4H12O4Zr", "spin": "singlet", "starts_relaxed": {"by the learned potential": 32, "by DFT, until clearly higher": 1}, "in_PBE0-D3(BJ)": {"bonds_to_the_centre": [{"ligand": "OMe", "count": 4, "distances_Å": {"Zr–O": 1.925}, "bond_order": 0.95, "relaxed_force_constant_N_per_m": 377, "ligand's_intrinsic_charge_e": -0.4}], "angles_degrees": {"O–Zr–O": [109, 110]}, "centre's_charge_e": {"intrinsic": 1.61, "Bader": 2.65}, "dipole_moment_D": 0.03, "highest_filled_level_eV": -7.53, "orbital_gap_eV": 7.26, "zero_point_energy_kJ_per_mol": 433.3, "entropy_at_298_K_J_per_mol_K": 524, "strongest_harmonic_infrared_bands_[cm⁻¹,km/mol]": [[217, 103], [521, 440], [1214, 2109], [3001, 506], [3067, 322]], "atoms_Å": "Zr 0.000 0.000 0.000; C -1.742 -0.353 2.793; O -1.010 -0.211 1.626; H -2.672 -0.900 2.606; H -1.169 -0.903 3.548; H -2.002 0.626 3.211; C -1.536 -1.560 -2.483; O -0.898 -0.911 -1.440; H -0.898 -2.345 -2.902; H -2.468 -2.024 -2.142; H -1.782 -0.857 -3.287; C 3.031 -1.268 0.408; O 1.761 -0.743 0.234; H 3.212 -2.089 -0.294; H 3.156 -1.656 1.424; H 3.796 -0.502 0.240; C 0.242 3.221 -0.722; O 0.145 1.873 -0.421; H 1.284 3.504 -0.905; H -0.339 3.462 -1.619; H -0.137 3.833 0.103"}}, {"species": "NH3", "name": "ammonia", "formula": "H3N", "smiles": "N", "spin": "singlet"}, {"species": "Zr(NH2)(OMe)3", "name": "amidotrimethoxozirconium", "formula": "C3H11NO3Zr", "spin": "singlet", "starts_relaxed": {"by the learned potential": 32, "by DFT, until clearly higher": 1}, "in_PBE0-D3(BJ)": {"bonds_to_the_centre": [{"ligand": "NH2", "count": 1, "distances_Å": {"Zr–N": 2.052}, "bond_order": 0.98, "relaxed_force_constant_N_per_m": 287, "ligand's_intrinsic_charge_e": -0.4}, {"ligand": "OMe", "count": 3, "distances_Å": {"Zr–O": 1.924}, "bond_order": 0.97, "relaxed_force_constant_N_per_m": 369, "ligand's_intrinsic_charge_e": -0.39}], "angles_degrees": {"N–Zr–O": [107, 111], "O–Zr–O": [109, 114]}, "centre's_charge_e": {"intrinsic": 1.59, "Bader": 2.61}, "dipole_moment_D": 0.39, "highest_filled_level_eV": -6.77, "orbital_gap_eV": 6.44, "zero_point_energy_kJ_per_mol": 388.7, "entropy_at_298_K_J_per_mol_K": 512, "strongest_harmonic_infrared_bands_[cm⁻¹,km/mol]": [[548, 159], [614, 179], [1210, 1377], [3002, 372], [3067, 195]], "atoms_Å": "Zr 0.000 0.000 0.000; N 0.255 -0.658 -1.927; H 1.061 -1.155 -2.277; H -0.399 -0.540 -2.687; C 2.915 0.469 1.473; O 1.757 0.247 0.742; H 3.109 1.541 1.581; H 3.777 0.017 0.971; H 2.836 0.032 2.474; C -1.840 2.740 0.068; O -1.063 1.602 -0.080; H -1.285 3.529 0.585; H -2.745 2.524 0.646; H -2.145 3.127 -0.911; C -1.625 -2.399 1.577; O -0.944 -1.315 1.048; H -1.723 -3.201 0.838; H -2.631 -2.107 1.898; H -1.096 -2.802 2.448"}}, {"species": "MeOH", "name": "methanol", "formula": "CH4O", "smiles": "CO", "spin": "singlet"}], "run_times": ["search over shapes, conformers and spins, with the learned potential OrbMol-v2, 4 runs (4 to 21 atoms): 11 to 127 s each on 4 vCPUs (AMD EPYC).", "PBE0-D3(BJ) relaxations and vibrations, in the DFT code, 2 runs (19 to 21 atoms): 233 to 277 s each on 8 vCPUs (AMD EPYC).", "single points in four functionals, with PBE0's charges and bond orders, in the DFT code, 2 runs (19 to 21 atoms): 129 to 159 s each on 8 vCPUs (AMD EPYC).", "PBE0-D3(BJ) relaxations and vibrations, in the DFT code, 2 runs (4 to 6 atoms): 7 to 16 s each on 4 vCPUs (AMD EPYC).", "single points in four functionals, with PBE0's charges and bond orders, in the DFT code, 2 runs (4 to 6 atoms): 15 to 20 s each on 4 vCPUs (AMD EPYC).", "PBE0 single points without and with spin–orbit coupling, in the DFT code, 3 runs (19 to 25 atoms): 15 to 33 s each on 8 vCPUs (AMD EPYC).", "CCSD(T) in a triple-zeta basis, and MP2 in a quadruple-zeta one, in the DFT code (21 atoms): 537 s on 32 vCPUs (AMD EPYC).", "PBE0 single points without and with spin–orbit coupling, in the DFT code, 2 runs (4 to 6 atoms): 3 to 7 s each on 4 vCPUs (AMD EPYC).", "CCSD(T) in a triple-zeta basis, and MP2 in a quadruple-zeta one, in the DFT code, 2 runs (4 to 6 atoms): 3 to 5 s each on 4 vCPUs (AMD EPYC).", "CCSD(T) in a triple-zeta basis, and MP2 in a quadruple-zeta one, in the DFT code (19 atoms): 662 s on 16 vCPUs (AMD EPYC).", "search for the saddle point, with the learned potential OrbMol-v2 (25 atoms): 670 s on 4 vCPUs (AMD EPYC).", "PBE0-D3(BJ) saddle search and vibrations, in the DFT code (25 atoms): 125 s on 16 vCPUs (AMD EPYC).", "single points in four functionals, with PBE0's charges and bond orders, in the DFT code (25 atoms): 131 s on 16 vCPUs (AMD EPYC).", "CCSD(T) in a triple-zeta basis, and MP2 in a quadruple-zeta one, in the DFT code (25 atoms): 36 s on one H100."]}